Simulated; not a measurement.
{"formula": "MgSbS2I", "space_group": "C2/m", "property": "effective masses", "method": {"name": "r²SCAN+rVV10 without spin–orbit coupling or phonons, as the bare bands' conductivity masses, averaged over each edge's carriers at 300 K", "program": "The DFT code and BoltzTraP2 26.3.1", "known_error": "In our tests against HSE06 with spin–orbit coupling, r²SCAN's mean masses were 8% off for the electrons of 12 semiconductors and 13% off for the holes of nine, which were mostly too light."}, "notes": ["The layers lie in the bc plane.", "A carrier's mass is the harmonic mean over directions.", "The distance to the next band is the least at one k-point, among the states within 0.1 eV of the edge.", "Spin–orbit coupling on its heavy atoms can change the masses markedly.", "Coordinates of k are in the reciprocal axes of the conventional cell.", "The remaining notes are on the crystal's structure and ground state.", "The gap in r²SCAN+rVV10 is typically 20 to 30% too narrow, by our tests.", "With spin–orbit coupling a gap in r²SCAN+rVV10 is usually too narrow, so it needn't be nearer the real one than the gap without."], "values": {"electron_mass_mₑ": 0.48, "electron_masses_by_direction_mₑ": {"along b": 0.2, "at 12° from [101]": 0.89, "at 4° from [10−1]": 4.1}, "electron_mass_within_layers_mₑ": 0.36, "electron_density_of_states_mass_mₑ": 1.4, "effective_density_of_conduction_states_at_300_K_per_cm3": 4.1e+19, "conduction_bottom_at": "near k = (0.6, 0, 0.07)", "distance_to_the_next_conduction_band_eV": 0.56, "hole_mass_mₑ": 0.87, "hole_masses_by_direction_mₑ": {"at 4° from [101]": 0.52, "along b": 0.77, "at 12° from [10−1]": 4.0}, "hole_mass_within_layers_mₑ": 0.9, "hole_density_of_states_mass_mₑ": 1.8, "effective_density_of_valence_states_at_300_K_per_cm3": 5.8e+19, "valence_top_at": "near k = (0.34, 0, 0.28)", "distance_to_the_next_valence_band_eV": 0.27}, "structure": {"cell": {"a": 13.038, "b": 3.94, "c": 9.802, "beta": 92.84}, "sites": [["Mg", "2a", 0, 0, 0], ["Mg", "2c", 0, 0, 0.5], ["Sb", "4i", 0.2993, 0, 0.183], ["S", "4i", 0.0741, 0, 0.7609], ["S", "4i", 0.3621, 0, 0.9504], ["I", "4i", 0.3627, 0, 0.579]], "relaxed_in": "r²SCAN+rVV10", "starting_structure": "a calculated one from the Alexandria database"}, "ground_state": {"method": "r²SCAN+rVV10", "program": "dft", "energy_above_hull_meV_per_atom": 32, "magnetic_order": "none"}, "run_times": {"this_property": ["r²SCAN+rVV10 single point with band energies, 5 runs (10 atoms, 40 k-points): from 9 s (bands at 320 k-points) to 14 s (bands at 261 k-points) on 16 vCPUs (Intel Xeon), summing to 59 s.", "r²SCAN+rVV10 single point with band energies, 2 runs (10 atoms, 40 k-points): 8 s (bands at 2 k-points) and 19 s (bands at 25 k-points) on 4 vCPUs (Intel Xeon).", "BoltzTraP2, band interpolation and Boltzmann transport (10 atoms, 4 bands, 571 irreducible k-points): 25 s on 4 vCPUs (AMD EPYC).", "Together these used 19 vCPU-minutes."]}}